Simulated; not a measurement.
{"property": "migration barrier of a dopant or an impurity", "host": "Ga2O3", "host_structure": "β-phase", "guest": "Hf", "defect": "interstitial Hf", "charge": 4, "unpaired_electrons": 0, "choice_of_charge": "A rough first look in r²SCAN tried the charges +4, +3 and +2. This one was taken as the lowest of those over part of the gap. It needn't be the stable one at a given Fermi level.", "definition": "The highest point of the lowest path that was found on which the guest can travel without end in at least one direction, counted from the defect's lowest form (a form is a relaxed local minimum), at a fixed charge and spin. As for diffusion in equilibrium, the path needn't pass through that form, though a guest that starts there has to get out of it first. The guest may take a host atom's site while that atom stays beside it (within 3.3 Å for the lowest form, unless the path has a lower one, and about 4.5 Å on the way, or 0.3 Å more in the larger cell). It leaves out the energy to form the defect, and any trapping at others.", "method": "Plane-wave PAW DFT in our DFT code, on the host's r²SCAN lattice, with the supercell fixed and all atoms free. Forms were relaxed from many starts and joined by climbing-image elastic bands, in r²SCAN at 420 eV, in 90 sites with one mean-value k-point. The search then went on from its low forms and hops in 240 sites with one mean-value k-point. In all it took 268 relaxations and 290 bands in r²SCAN. r²SCAN's barrier is from single points on the deciding structures, at 520 eV with 2×2×2 k-points. HSE06's adds to each of those the change from r²SCAN to HSE06 in the 90-site cell, where both relaxed the forms and the bands. HSE06 had no search of its own. The barrier has no spin polarisation. Single points at 420 eV, with the searches' k-points, then tested the lowest form and the highest saddle against r²SCAN's triplet and, if that lay under 2.5 eV above, against a start with opposite spins. Warnings about magnetism can come from those. A charged cell has a uniform background, and no correction, which would nearly cancel in a barrier. There is no zero-point, thermal, spin–orbit or added dispersion term.", "known_errors": "Against measured barriers of interstitials, r²SCAN missed 13 in covalent semiconductors, mostly silicon, by 0.11 eV on average (at worst 0.75 too low); 5 of H, Li and He in TiO₂, SnO₂ and In₂O₃ by 0.42 eV on average (at worst 1.15 too low); and 10 loosely measured ones, most in nitrides, by 0.43 eV on average (at worst 1.15 too low). HSE06 did about as well. None was of a halogen or in HfO₂, ZrO₂ or Al₂O₃, and a measured barrier can include trapping or be along a harder direction. The search can miss a lower form or path. A second one, with other random starts and twice the effort, moved 3 of 97 barriers by over 0.1 eV. VASP, on the same structures, came within 0.02 eV of 18 r²SCAN barriers of closed-shell defects in hosts with a gap, on average, and 0.11 at worst.", "doubts": ["Some of these results are doubtful; see the notes after them."], "migration_barrier_eV": {"r2SCAN": 1.18, "HSE06": null}, "r2SCAN_barrier_is_for_travel": "along [0 0 1]", "why_null": {"HSE06": "In the smaller cell the highest point of its hop was an end that had to be held in place, so HSE06's change wasn't taken at a saddle."}, "directions": {"about": "These are r²SCAN's as relaxed, and those by extent count from form A. Directions and planes are in the conventional cell, and stand for their equivalents, which together may span more dimensions than one path does. All but the lowest had a lighter search, and so are upper bounds.", "r2SCAN_barriers_by_extent_of_travel_eV": {"along [0 0 1]": 1.17, "within the (1 0 0) plane": 1.95, "in all three dimensions": 2.17}, "if_it_never_rests_on_a_host_site": {"r2SCAN_barrier_eV": 0.97, "from_a_form_whose_r2SCAN_energy_is_eV": 0.2, "which_is": "Hf 0.8 Å from a site of Ga, with a displaced Ga atom 2.7 Å from it. Nearest to the guest are 3 O at 1.94 to 2.00 Å and 4 O at 2.27 to 2.35 Å."}}, "path": {"about": "Structures and energies here are r²SCAN's as relaxed, before the final single points, and energies count from form A. A letter stands for all of a form's copies by symmetry, and a hop may be taken either way. Up to five of the lowest forms are listed, with those on the path. Other atoms than those named may lie well off their sites.", "forms": {"A": {"r2SCAN_energy_eV": 0.0, "is": "Hf on a site of Ga, with a displaced Ga atom 3.0 Å from it. Nearest to the guest are 6 O at 2.02 to 2.15 Å."}, "B": {"r2SCAN_energy_eV": 0.2, "is": "Hf 0.8 Å from a site of Ga, with a displaced Ga atom 2.7 Å from it. Nearest to the guest are 3 O at 1.94 to 2.00 Å and 4 O at 2.27 to 2.35 Å."}, "C": {"r2SCAN_energy_eV": 0.38, "is": "Hf between the sites. Nearest to the guest are 6 O at 1.96 to 2.18 Å."}, "D": {"r2SCAN_energy_eV": 0.44, "is": "Hf 0.7 Å from a site of Ga, with a displaced Ga atom 2.8 Å from it. Nearest to the guest are 3 O at 1.91 to 2.02 Å and 3 O at 2.25 to 2.36 Å."}, "E": {"r2SCAN_energy_eV": 0.45, "is": "Hf on a site of Ga, with a displaced Ga atom 3.0 Å from it. Nearest to the guest are 6 O at 2.01 to 2.17 Å."}, "F": {"r2SCAN_energy_eV": 0.52, "is": "Hf between the sites. Nearest to the guest are 6 O at 1.98 to 2.17 Å."}, "G": {"r2SCAN_energy_eV": 0.53, "is": "Hf between the sites, with a displaced Ga atom 3.0 Å from it. Nearest to the guest are 4 O at 1.94 to 2.09 Å and 2 O at 2.36 Å."}, "H": {"r2SCAN_energy_eV": 0.54, "is": "Hf between the sites, with a displaced Ga atom 3.0 Å from it. Nearest to the guest are 4 O at 1.94 to 2.13 Å and 2 O at 2.37 Å."}, "I": {"r2SCAN_energy_eV": 0.74, "is": "Hf between the sites. Nearest to the guest are 6 O at 2.05 Å."}, "J": {"r2SCAN_energy_eV": 0.78, "is": "Hf 1.0 Å from a site of Ga, with a displaced Ga atom 2.9 Å from it. Nearest to the guest are 4 O at 1.93 to 2.16 Å and 1 O at 2.40 Å."}, "K": {"r2SCAN_energy_eV": 0.9, "is": "Hf between the sites. Nearest to the guest are 6 O at 1.98 to 2.16 Å."}, "L": {"r2SCAN_energy_eV": 0.95, "is": "Hf between the sites, with a displaced Ga atom 3.1 Å from it. Nearest to the guest are 6 O at 1.97 to 2.16 Å."}}, "hops": [{"hop": 1, "between": ["H", "C"], "largest_moves": "Ga by 1.4 Å and Hf by 0.5 Å", "r2SCAN_energies_along_it_eV": [0.54, 0.53, 0.93, 0.59, 0.38]}, {"hop": 2, "between": ["J", "H"], "largest_moves": "Hf by 1.4 Å", "r2SCAN_energies_along_it_eV": [0.78, 0.9, 1.02, 0.9, 0.62, 0.54]}, {"hop": 3, "between": ["L", "J"], "largest_moves": "Ga by 1.2 Å and Hf by 0.8 Å", "r2SCAN_energies_along_it_eV": [0.95, 1.17, 0.92, 0.83, 0.78], "is_the_highest": true}, {"hop": 4, "between": ["I", "L"], "largest_moves": "Ga by 0.9 Å", "r2SCAN_energies_along_it_eV": [0.74, 0.77, 0.91, 1.07, 0.95]}, {"hop": 5, "between": ["G", "H"], "largest_moves": "Ga by 0.6 Å", "r2SCAN_energies_along_it_eV": [0.53, 0.56, 0.58, 0.58, 0.54]}, {"hop": 6, "between": ["F", "G"], "largest_moves": "Ga by 1.1 Å and Hf by 0.5 Å", "r2SCAN_energies_along_it_eV": [0.52, 0.61, 0.79, 0.63, 0.53]}, {"hop": 7, "between": ["F", "K"], "largest_moves": "Ga by 1.1 Å", "r2SCAN_energies_along_it_eV": [0.52, 0.58, 0.98, 0.97, 0.9]}, {"hop": 8, "between": ["F", "K"], "largest_moves": "Ga by 0.8 Å", "r2SCAN_energies_along_it_eV": [0.52, 0.57, 0.65, 0.98, 0.9]}], "a_sequence_of_hops_that_repeats": [1, 2, 3, 4, 4, 3, 2, 5, 6, 7, 8, 6, 5, 1], "at_the_highest_saddle": "Nearest to the guest are 6 O at 1.94 to 2.26 Å.", "r2SCAN_top_of_the_lowest_path_found_that_passes_through_A_as_relaxed_eV": 1.85}, "r2SCAN_as_relaxed_by_sites_in_the_supercell_eV": {"90": 1.0, "240": 1.17}, "structures": {"about": "The cells are the host's r²SCAN ones. The atoms are those within 4.5 Å of the guest, in Å from it, as r²SCAN relaxed them. The saddle needn't lie beside the lowest form.", "space_group": "C2/m (12)", "conventional_cell_ang": [[12.255, 0.0, 0.0], [0.0, 3.039, 0.0], [-1.386, 0.0, 5.64]], "supercell_ang": [[13.641, 0.0, -5.64], [-2.772, 9.117, 11.281], [-2.772, -9.117, 11.281]], "lowest_form": ["Hf 0.00 0.00 0.00", "O 0.35 1.64 -1.12", "O 0.35 -1.64 -1.12", "O -2.02 0.00 -0.23", "O -0.09 -1.36 1.63", "O -0.09 1.38 1.62", "O 2.01 0.00 0.77", "Ga -0.46 0.01 2.98", "Ga 0.00 3.15 0.06", "Ga 0.00 -3.16 0.05", "Ga 1.79 -1.61 2.13", "Ga 1.79 1.61 2.12", "O -1.09 0.00 -3.03", "Ga -0.12 1.56 -2.92", "Ga -0.13 -1.56 -2.93", "Ga 3.30 0.00 -0.57", "Ga -2.96 -1.56 -0.55", "Ga -2.96 1.56 -0.55", "O -2.42 0.01 2.55", "O 2.71 0.00 -2.30", "O -1.90 -3.04 -0.26", "O -1.90 3.04 -0.26", "O 1.87 -3.05 0.74", "O 1.87 3.05 0.74", "O 1.38 0.00 3.42", "O -3.38 -1.53 -2.32", "O -3.38 1.53 -2.32", "Ga 3.22 -3.05 -0.56", "Ga 3.22 3.06 -0.56"], "highest_saddle": ["Hf 0.00 0.00 0.00", "O 0.13 -1.54 -1.18", "O 0.12 1.59 -1.15", "O 1.75 0.07 0.98", "O -2.07 0.04 -0.34", "O -0.65 -1.28 1.62", "O -0.74 1.43 1.59", "Ga -2.30 0.31 1.45", "Ga -1.83 -1.61 -1.62", "Ga -1.80 1.69 -1.63", "Ga 3.03 0.06 -0.33", "Ga 1.28 -1.55 2.32", "Ga 1.33 1.64 2.32", "O -1.59 0.03 -2.84", "Ga 1.19 -3.01 -0.81", "Ga 1.18 3.08 -0.82", "O 1.58 -2.92 0.99", "O 2.80 0.04 -2.14", "O 1.55 3.01 0.99", "Ga -1.61 -2.90 1.48", "O -2.10 -2.98 -0.29", "O 1.11 0.05 3.50", "O -2.10 3.08 -0.31", "Ga -1.61 3.11 1.46", "Ga -0.22 0.03 -4.13", "O 0.77 -1.48 -3.82", "O 0.77 1.55 -3.81", "O 4.02 -1.48 -0.13", "O -3.09 0.01 2.99", "O 4.03 1.58 -0.13", "O 2.54 -2.94 -2.09", "O 2.54 3.01 -2.08", "O -1.58 -3.03 -2.89", "O -3.67 -1.48 -2.13"]}, "notes_on_the_results": {"doubts": ["In r²SCAN a form with the displaced host atom further from the guest, or the host further rearranged, lies up to 0.4 eV below the lowest compact form. It isn't the zero here, so the barrier may be too low by that much, or the defect may break up before it travels."]}, "warnings_in_any_run_including_those_set_aside": {"cutoff_below_recommended": "The cutoff of 420 eV is below the recommended 500 eV.", "changed_orbitals": "An atom's p, d or f electrons moved to other orbitals or atoms between two SCF runs.", "lost_moment": "An atom or the cell lost its initial magnetic moment.", "changed_spin": "The magnetic moment of an atom or the cell changed by 0.1 Bohr magnetons between two SCF runs.", "neb_end_point": "The last end point has a residual force of 1.04 eV/Å, so the barrier from this end point is underestimated.", "barrier_in_doubt": "The path is highest at an end point, so it has no barrier, to the accuracy of force_tolerance."}, "run_times": ["a first look at one charge, with several r²SCAN relaxations side by side, in our DFT code (91 atoms): 427 s on 16 vCPUs (AMD EPYC).", "a stretch of the search, which is many r²SCAN relaxations and elastic bands, in our DFT code, 8 runs (91 to 241 atoms): 1,629 to 6,830 s each on 16 vCPUs (AMD EPYC).", "r²SCAN single point, in our DFT code, 2 runs (91 atoms): 19 to 24 s each on 16 vCPUs (AMD EPYC).", "r²SCAN single point, at the higher cutoff and on the finer mesh, in our DFT code, 6 runs (241 atoms): 247 to 301 s each on 16 vCPUs (AMD EPYC).", "relaxations in r²SCAN and then in HSE06, in our DFT code (91 atoms): 89 s on 16 vCPUs (AMD EPYC).", "elastic bands in r²SCAN and then in HSE06, with their ends' relaxations, in our DFT code, 5 runs (91 atoms): 320 to 517 s each on 16 vCPUs (AMD EPYC).", "HSE06 single point, in our DFT code (91 atoms): 63 s on 16 vCPUs (AMD EPYC).", "r²SCAN single points that test a closed shell against spin-polarised states, in our DFT code, 3 runs (91 to 241 atoms): 48 to 291 s each on 16 vCPUs (AMD EPYC)."]}